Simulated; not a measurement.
{"formula": "Zr3NiPt2Zn2Al", "space_group": "Amm2", "property": "relaxed structure and formation energy", "method": {"name": "r²SCAN", "program": "dft", "known_error": "On alloys and other crystals with few anions or none in our tests, it missed measured formation enthalpies by 0.05 eV per atom and volumes by 1.5% on average. Its competing phases and elements may have used any of our builds. Put on one zero, their energies agreed within 0.13 meV per atom in nine of ten, but about one magnetic run in fifty ended in another state."}, "notes": ["A learned potential took the relaxation's first steps, and DFT finished it. No distortion of lower symmetry was looked for, except any that an order of spins or orbitals brings, so the crystal may be unstable against one.", "The values with spin–orbit coupling rest on a further run, with no atom moved. All the others leave it out.", "The hull is built from a list of measured and predicted phases of these elements, in the same method. Most of those were relaxed by a learned potential and then loosely by DFT, which in a few left the potential's cell as it was.", "In our tests the cohesive energies of 22 transition metals missed by 0.4 eV per atom on average, and a compound carries its elements' errors in proportion.", "The states at the Fermi level are averaged over about 0.1 eV.", "A label such as Zr1 counts that element's sites, in the structure's order.", "Our list of phases has no other structure of this formula, so none was compared."], "values": {"formation_energy_eV_per_atom": -0.832, "energy_above_hull_meV_per_atom": 4, "cohesive_energy_eV_per_atom": 5.23, "band_gap_eV": 0.0, "states_at_fermi_level_per_eV_per_atom": 0.58, "unenhanced_sommerfeld_coefficient_mJ_per_K2_per_mol_of_atoms": 1.36, "density_g_per_cm3": 9.63, "volume_Å3_per_atom": 16.87, "magnetic_order": "none", "formation_energy_with_spin_orbit_eV_per_atom": -0.832, "band_gap_with_spin_orbit_eV": 0.0, "states_at_fermi_level_with_spin_orbit_per_eV_per_atom": 0.58, "dimensions_of_bonding": 3, "is_polar": true, "nearest_neighbours_Å": {"Ni–Al": 2.42, "Ni–Zn": 2.51, "Pt–Al": 2.69, "Zr–Ni": 2.77, "Zr–Pt": 2.78}, "neighbours": {"Zr1": "1 Ni at 2.77 Å, 4 Pt at 2.79 Å, 4 Zn at 3.00 Å, 2 Al at 3.13 Å and 2 Zr at 3.50 Å", "Zr2": "4 Pt (2 at 2.78 and 2 at 2.80 Å), 1 Ni at 2.83 Å, 4 Zn (2 at 2.99 and 2 at 3.03 Å), 2 Al at 3.06 Å and 2 Zr at 3.50 Å", "Ni": "2 Al at 2.42 Å, 4 Zn at 2.51 Å and 3 Zr (1 at 2.77 and 2 at 2.83 Å)", "Pt": "1 Al at 2.69 Å, 2 Zn at 2.72 and 2.73 Å and 6 Zr (2 at 2.78, 2 at 2.79 and 2 at 2.80 Å)", "Zn": "2 Ni at 2.51 Å, 2 Pt at 2.72 and 2.73 Å, 6 Zr (2 at 2.99, 2 at 3.00 and 2 at 3.03 Å) and 1 Al at 3.00 Å", "Al": "2 Ni at 2.42 Å (93° apart), 2 Pt at 2.69 Å, 2 Zn at 3.00 Å and 6 Zr (4 at 3.06 and 2 at 3.13 Å)"}, "shortest_distances_of_other_pairs_Å": {"Zn–Zn": 3.12, "Ni–Ni": 3.5, "Pt–Pt": 3.5, "Al–Al": 3.5}, "lowest_mixture_of_other_formulas": [{"formula": "Zr3Pt3ZnAl2", "space_group": "Amm2", "share_of_atoms": 0.5, "formation_energy_eV_per_atom": -1.068, "structure_is_from": "OQMD"}, {"formula": "ZrNiZn", "space_group": "P-62m", "share_of_atoms": 0.333, "formation_energy_eV_per_atom": -0.448, "structure_is_from": "OQMD"}, {"formula": "ZrPtZn", "space_group": "Cmcm", "share_of_atoms": 0.167, "formation_energy_eV_per_atom": -0.914, "structure_is_from": "Alexandria"}], "energy_above_that_mixture_meV_per_atom": 4}, "structure": {"cell": {"a": 3.495, "b": 12.347, "c": 7.035}, "sites": [["Zr", "2a", 0, 0, 0], ["Zr", "4d", 0, 0.2016, 0.4145], ["Ni", "2a", 0, 0, 0.6062], ["Pt", "4e", 0.5, 0.1632, 0.1149], ["Zn", "4e", 0.5, 0.1263, 0.7334], ["Al", "2b", 0.5, 0, 0.3684]], "relaxed_in": "r²SCAN", "before_relaxation": {"source": "a calculated one from the Open Quantum Materials Database", "space_group": "Amm2", "cell": {"a": 3.532, "b": 12.383, "c": 7.07}, "sites": [["Zr", "2a", 0, 0, 0], ["Zr", "4d", 0, 0.2015, 0.413], ["Ni", "2a", 0, 0, 0.6025], ["Pt", "4e", 0.5, 0.1636, 0.1134], ["Zn", "4e", 0.5, 0.1255, 0.7326], ["Al", "2b", 0.5, 0, 0.3663]]}}, "notes_on_the_results": {"notes": ["The formation energy is relative to ω-Zr (lower in r²SCAN than its usual form), ferromagnetic fcc Ni, fcc Pt, hcp Zn and fcc Al.", "No lower state came from starting with parallel spins."]}, "run_times": {"relaxation_and_ground_state": ["The learned potential PET-OMat, first guess at the structure, which DFT may not use (9 atoms): 9 s on 4 vCPUs (Intel Xeon).", "r²SCAN single point, 5 runs (9 atoms): from 13 s (210 k-points, light settings) to 33 s (576 k-points) on 4 vCPUs (AMD EPYC), summing to 1.8 min.", "r²SCAN relaxation (9 atoms, 256 k-points, 6 steps): 13 s on 16 vCPUs (AMD EPYC).", "r²SCAN single point with band energies (9 atoms, 288 k-points, bands at 228 k-points): 13 s on 16 vCPUs (AMD EPYC).", "r²SCAN single point with density of states (9 atoms, 144 k-points, 1,152-point k-mesh for the density of states): 10 s on 16 vCPUs (AMD EPYC).", "r²SCAN+SOC single point with density of states (9 atoms, 144 k-points, 1,152-point k-mesh for the density of states): 38 s on 16 vCPUs (AMD EPYC).", "Together these used 28 vCPU-minutes."]}}